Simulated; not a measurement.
{"formula": "CaLaZn2", "space_group": "Fm-3m", "property": "optical response and colour of a metal", "method": {"name": "r²SCAN", "program": "dft", "known_error": "In our tests on 21 metals, its reflectance near 633 nm missed the measured one by 4 percentage points in the median, but by 19 to 28 in copper, TiN and AuAl₂, and in an earlier test by 38 in VN."}, "notes": ["The spectrum is that of independent particles, without local fields or spin–orbit coupling. The free electrons' damping isn't calculated, but taken as 0.1 eV. The transitions between bands are smeared by 0.1 eV, and their lifetimes, which would smooth peaks and dips, are left out.", "A reflectance is a flat surface's at normal incidence, and the colour is that of its mirror reflection in daylight. They and ε are means over polarisations. The film is free-standing and has that mean ε, and the sunlight is AM1.5G. The sphere is far smaller than the wavelength, and a value for a range is a mean over photon energy.", "r²SCAN misplaces the f levels of La, so the transitions from or to them are unreliable.", "The lowest plasmon is taken as the first energy at which ε₁ rises through zero with an ε₂ under 2, or under 5 if that zero is sharp. The strongest peak of energy loss can lie far higher. Over 8 eV ε₁ often grazes zero, so the plasmon can be many eV wide, and another zero could have counted. Its energy hasn't been tested against measurement."], "structure": {"cell": {"a": 7.41}, "sites": [["Ca", "4a", 0, 0, 0], ["La", "4b", 0.5, 0.5, 0.5], ["Zn", "8c", 0.25, 0.25, 0.25]], "relaxed_in": "r²SCAN", "starting_structure": "a calculated one from the Materials Project"}, "values": {"unscreened_plasma_energy_of_free_electrons_eV": 4.57, "lowest_plasmon_eV": 11.64, "interband_onset_eV": null, "reflectance_percent": {"450 nm": 64, "550 nm": 63, "633 nm": 58, "650 nm": 57}, "permittivity_at_633_nm": {"ε1": -3.9, "ε2": 21}, "interband_ε2": {"0.5 eV": 46, "0.75 eV": 38, "1 eV": 21, "1.25 eV": 17, "1.5 eV": 17, "2 eV": 20, "3 eV": 4.4, "5 eV": 4.3}, "plasmonic_quality_−ε1/ε2_at_633_nm": 0.19, "colour_CIELAB": {"L*": 83, "a*": -4, "b*": -2, "C*": 5}, "sunlight_absorbed_by_an_opaque_piece_percent": 38, "daylight_through_a_10_nm_film_percent": 24, "absorption_of_a_small_sphere_in_water_um2_per_um3": {"400 to 700 nm": 27, "700 to 1350 nm": 7.2}, "mean_interband_ε2_from_800_to_2500_nm": 26}, "ground_state": {"method": "r²SCAN", "program": "dft", "energy_above_hull_meV_per_atom": 0, "magnetic_order": "none"}, "notes_on_the_results": {"notes": ["The mean ε₁ first rises through zero at 3.40 eV, but with an ε₂ of 4.5 that is too damped to count as a plasmon. With such a loss a zero counts only if its width is under a fifth of its energy, and this one's width is 1.29 eV. The lowest zero that is sharp, or has little loss, is the plasmon at 11.64 eV.", "Up to 8 eV, the mean ε₂ of the transitions between bands has local peaks of 21 at 1.9 eV and 11 at 4.3 eV. It is already over 1 at 0.3 eV, the lowest energy that is looked at, so no onset is given. A clear window, in which it stays under 1 just above the plasmon, is looked for only where the plasmon lies under 5 eV.", "Between 0.5 and 5 eV, a small sphere of it in water absorbs with its most prominent peak at 3.13 eV, where its cross-section for each volume is 90 μm² per μm³ and ε is −3.0 + 3.7i. The sphere's plasmon needs ε₁ near −3.5 and a small ε₂."]}, "run_times": {"this_property": ["r²SCAN single point with independent-particle optics (4 atoms, 9×9×9 k-mesh, 46 empty bands, k·p interpolation between the k-points): 1.8 min on 4 vCPUs (AMD EPYC)."]}}